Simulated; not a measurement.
{"formula": "Cs2NiP2S6", "space_group": "P2_1/c", "property": "dielectric response", "method": {"name": "r²SCAN+rVV10 finite displacements for the vibrations and the Born charges, by forces and Berry phases, and HSE06 perturbation theory for the electronic permittivity, at 0 K, in its magnetic order", "program": "dft", "known_error": "In our tests of this method on magnetic insulators in which HSE06 gave a value, most of them with a U, the electronic permittivity was typically 5% from the measured one (12 crystals, whose mean errors reached 10%), and the static one typically 7% (15, many measured at room temperature, whose mean errors reached 21%)."}, "notes": ["Perturbation theory here doesn't take r²SCAN with spin, so the electronic permittivity is HSE06's, on the same structure.", "The indices and the reflectance, at normal incidence, hold well below the gap and above the vibrations, and the polarisability is by Clausius and Mossotti's relation. A single permittivity is a mean over directions, and the single index and the reflectance follow from the mean electronic permittivity. The principal indices are listed lowest first, and the birefringence is their spread.", "Tensors have x along a and y in the plane of a and b, and a Born tensor is that of the atom at its site's listed position, with a row for each direction of the field. An element's sites are numbered in the structure's order.", "The listed frequencies are harmonic, at Γ and transverse, with each degenerate set given once. Stability away from Γ wasn't calculated.", "The remaining notes are on the crystal's structure and ground state.", "Without a U, the gap in r²SCAN+rVV10 of a compound with moments on an open d shell can be several times too narrow.", "r²SCAN+rVV10 can choose the wrong magnetic order, or give one to a crystal that really has none."], "values": {"static_permittivity": 7.43, "electronic_permittivity": 4.12, "ionic_permittivity": 3.32, "refractive_index": 2.03, "principal_refractive_indices": [1.915, 1.932, 2.225], "birefringence": 0.31, "reflectance_below_the_gap": 0.115, "electronic_polarisability_Å3_per_formula_unit": 34.6, "static_permittivity_tensor": [[9.69, 0, 0.28], [0, 6.25, 0], [0.28, 0, 6.36]], "electronic_permittivity_tensor": [[4.95, 0, -0.09], [0, 3.73, 0], [-0.09, 0, 3.67]], "born_charges_e": [{"site": "Cs", "mean": 1.44, "tensor": [[1.3, 0.09, -0.05], [0.01, 1.58, -0.03], [-0.05, -0.06, 1.45]]}, {"site": "Ni", "mean": 1.18, "tensor": [[1.95, 0.15, 0.28], [-0.01, 0.65, 0.21], [0, 0.24, 0.94]]}, {"site": "P", "mean": 2.1, "tensor": [[3.87, 0.29, -0.6], [0.15, 1.44, 0.34], [-0.28, 0.32, 0.99]]}, {"site": "S1", "mean": -1.34, "tensor": [[-1.86, 0.39, -0.09], [0.34, -1.02, 0.28], [-0.17, 0.49, -1.14]]}, {"site": "S2", "mean": -1.37, "tensor": [[-1.86, 0.31, 0.29], [0.32, -1.53, -0.21], [0.2, 0.02, -0.71]]}, {"site": "S3", "mean": -1.43, "tensor": [[-2.43, 0.16, 0.31], [0.16, -0.79, -0.21], [0.3, -0.23, -1.07]]}], "infrared_active_frequencies_cm-1": [33, 41, 46, 56, 65, 68, 70, 74, 79, 109, 110, 137, 138, 144, 144, 172, 173, 177, 178, 218, 218, 223, 224, 243, 244, 271, 272, 455, 455, 590, 599, 612, 618], "permittivity_that_each_adds": [0.06, 0.02, 0.05, 0.33, 0.2, 0.38, 0.02, 0.3, 0.52, 0.03, 0.56, 0.0, 0.02, 0.01, 0.02, 0.0, 0.04, 0.0, 0.03, 0.15, 0.01, 0.01, 0.02, 0.14, 0.01, 0.01, 0.06, 0.01, 0.03, 0.05, 0.05, 0.19, 0.0], "other_optical_frequencies_cm-1": [41, 46, 50, 52, 53, 68, 77, 81, 109, 111, 140, 141, 186, 186, 187, 189, 219, 219, 245, 247, 275, 275, 396, 397, 565, 568, 569, 573, 598, 600], "highest_polar_longitudinal_frequency_cm-1": 653}, "structure": {"cell": {"a": 5.913, "b": 12.642, "c": 9.361, "beta": 125.67}, "sites": [["Cs", "4e", 0.2935, 0.1722, 0.5298], ["Ni", "2a", 0, 0, 0], ["P", "4e", 0.3306, 0.539, 0.3783], ["S", "4e", 0.0196, 0.0689, 0.7619], ["S", "4e", 0.2068, 0.658, 0.4628], ["S", "4e", 0.4827, 0.0757, 0.2386]], "relaxed_in": "r²SCAN+rVV10", "starting_structure": "a measured one from the Crystallography Open Database"}, "ground_state": {"method": "r²SCAN+rVV10", "program": "dft", "energy_above_hull_meV_per_atom": 0, "magnetic_order": "antiferromagnetic"}, "notes_on_the_results": {"notes": ["Of the 3.32 that the ions add to the mean permittivity, 0.56 comes from the vibration at 110 cm⁻¹ (kinetic energy 66% Ni, 21% S and 12% P), 0.52 from that at 79 cm⁻¹ (52% Cs, 25% S and 16% Ni) and 0.38 from that at 68 cm⁻¹ (60% Cs and 23% S). The lowest vibration that adds 0.1 or more is at 56 cm⁻¹ (78% Cs and 13% S), and adds 0.33. The polar vibrations' mean frequency, weighted by what each adds and taken over inverse squares, is 83 cm⁻¹. That leaves out those under 46 cm⁻¹, which together add only 0.08.", "The lowest optical vibration's kinetic energy is 41% Cs, 34% S, 13% Ni and 12% P, and the highest one's 62% P and 38% S.", "The structure's symmetry forbids piezoelectricity.", "For comparison, the crystal was relaxed again and calculated wholly in PBEsol, with a U of 6.2 eV on Ni, without dispersion forces. Its volume there is 0.4% larger. Its gap on the k-mesh is then 1.89 eV. That gives a mean electronic permittivity of 4.59 and a static one of 8.95, with the lowest vibration at 30 cm⁻¹. That relaxation, and any run in PBEsol with phonons or Berry phases, count in this record's times, but not in its values."]}, "run_times": {"this_property": ["r²SCAN+rVV10 finite-difference Γ-point phonons with their ground state (44 atoms, 16 k-points, spin-polarised): 15 min on 16 vCPUs (AMD EPYC).", "r²SCAN+rVV10 single point with Berry-phase polarisation, 34 runs (44 atoms, 3×3×3 k-mesh, spin-polarised): 25 s to 2.1 min each on 16 vCPUs (AMD EPYC), summing to 53 min.", "HSE06 single point (44 atoms, 4 k-points, spin-polarised): 46 s on 16 vCPUs (AMD EPYC).", "HSE06 DFPT permittivity and Born charges with their ground state (44 atoms, 4 k-points, further k-points of its own for the field's response, spin-polarised): 7.2 min on 32 vCPUs (AMD EPYC).", "PBEsol+U single point, 2 runs (44 atoms, spin-polarised): 13 s (8 k-points) and 41 s (45 k-points) on 16 vCPUs (AMD EPYC).", "PBEsol+U relaxation (44 atoms, 8 k-points, spin-polarised, 6 steps): 27 s on 16 vCPUs (AMD EPYC).", "PBEsol+U single point with band energies, 3 runs (44 atoms, 45 k-points, spin-polarised): from 47 s (bands at 11 k-points) to 89 s (bands at 41 k-points) on 16 vCPUs (AMD EPYC), summing to 3.1 min.", "PBEsol+U DFPT Γ-point phonons, permittivity and Born charges with their ground state (44 atoms, 16 k-points, further k-points of its own for the field's response, spin-polarised): 23 min on 16 vCPUs (AMD EPYC).", "Together these used 29 vCPU-hours."]}}